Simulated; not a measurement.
{"formula": "CoAs2", "space_group": "P2_1/c", "property": "band gap's change with temperature", "method": {"name": "the non-adiabatic theory of Allen, Heine and Cardona, with r²SCAN's electrons and harmonic phonons from displaced atoms in a supercell, and a learned potential's thermal expansion", "program": "VASP 6.6.1, with our DFT code for the Born charges, the electronic permittivity and the expansion's effect on the gap; UPET 0.3.1 for the learned potentials; phonopy 4.13.0 to test the phonons; and our own scripts for the force constants, the longest polar waves, Fröhlich's estimate and the expansion", "known_error": "In our tests on tetrahedral group IV, III–V and II–VI semiconductors, 12 slopes near 300 K were typically 12% off measurement, mostly too gentle, and 15 zero-point shifts 40% off (most against the values in Miglio et al., arXiv:2011.12765), mostly too large in size, but other crystals may err far more: in LiH the method missed nearly all of the gap's measured fall from 0 to 300 K."}, "notes": ["Each shift, and each change of the cell, is from the static crystal, whose atoms are at rest. A band edge's shift is positive upward in energy. The edges' wave vectors are the ground state's, and a real or warm crystal may order its valleys otherwise. Excitons, spin–orbit coupling and the phonons' anharmonicity are left out.", "The thermal expansion is by the quasi-harmonic approximation to first order, in the learned potential PET-OMAD, on a structure that the potential relaxed and DFT didn't. Its strains are put on the cell that is given, and DFT gives their effect on the gap.", "Such potentials' expansions are typically 10 to 20% off measurement, and sometimes far more, and they often err on which axis expands more.", "The phonons were calculated in one supercell, of 96 atoms and with one wave vector for its electrons, and interpolated to a mesh of 20×12×12, with a correction for longer polar waves.", "Fröhlich's binding, αħω, is what the field of the polar phonons alone would give a carrier at its band edge, and is only for comparison. Its mass is the square of the mean of √m over directions and over the edge's bands, a polar phonon's energy from the edge.", "A band edge's k is in the reciprocal vectors of the cell that is given.", "The gap at 300 K is the ground state's gap plus the shift, so it has that gap's error."], "caution": "Some of these results are doubtful; see the notes after them.", "values": {"slope_at_300_K_meV_per_K": -0.34, "zero_point_shift_meV": -63, "shift_at_300_K_meV": -129, "change_from_0_to_300_K_meV": -66, "band_gap_at_300_K_in_r²SCAN_eV": 0.11, "by_vibrations_at_a_fixed_lattice": {"slope_at_300_K_meV_per_K": -0.26, "zero_point_shift_meV": -50, "shift_at_300_K_meV": -99}, "by_thermal_expansion": {"slope_at_300_K_meV_per_K": -0.08, "zero_point_shift_meV": -14, "shift_at_300_K_meV": -30}, "valence_edge_at_a_fixed_lattice": {"at": "a point near k = (0.21, 0, 0.31)", "slope_at_300_K_meV_per_K": 0.15, "zero_point_shift_meV": 29, "shift_at_300_K_meV": 58}, "conduction_edge_at_a_fixed_lattice": {"at": "the zone-boundary point k = (0.5, 0, 0)", "slope_at_300_K_meV_per_K": -0.1, "zero_point_shift_meV": -21, "shift_at_300_K_meV": -40}, "frohlich_coupling": {"hole": 0.13, "electron": 0.19}, "frohlich_binding_meV": {"hole": 5, "electron": 7}, "frohlich_mass_m_e": {"hole": 0.49, "electron": 1.1}, "mean_electronic_permittivity": 27.4, "mean_static_permittivity": 37.3, "mean_polar_phonon_meV": 38, "mean_phonon_meV": 27, "rms_displacement_along_one_axis_pm": {"Co": {"0 K": 3.5, "300 K": 5.7}, "As": {"0 K": 3.6, "300 K": 6.3}}, "volume_change_in_a_learned_potential_percent": {"0 K": 0.43, "300 K": 0.86}, "axes_change_at_300_K_in_a_learned_potential_percent": {"a": 0.52, "b": 0.33, "c": 0.19}}, "measured": ["Measured: band gap 0.35 eV (thermal gap, approximate)."], "structure": {"cell": {"a": 5.886, "b": 5.847, "c": 5.937, "beta": 115.78}, "sites": [["Co", "4e", 0.2286, 0.0012, 0.2157], ["As", "4e", 0.1571, 0.1344, 0.8259], ["As", "4e", 0.3459, 0.6324, 0.1335]], "relaxed_in": "r²SCAN", "starting_structure": "a measured one from the Crystallography Open Database"}, "ground_state": {"method": "r²SCAN", "program": "our DFT code", "energy_above_hull_meV_per_atom": 0, "band_gap_eV": 0.24, "magnetic_order": "none"}, "notes_on_the_results": {"notes": ["By 300 K the gap moves by over half of itself, which is too much for a theory of second order.", "A second learned potential, PET-MAD, gives its own expansion, likewise of a structure that it relaxed, which moves the gap by −2 meV at 0 K and −5 meV at 300 K, with a slope of −0.014 meV/K.", "Halving that mesh moves the shifts at 0 and 300 K by 2 and 2 meV, and the slope by 0.00 meV/K.", "Another valley lies close to the conduction edge, and may shift differently.", "The gap is narrower than any on which the supercell's one wave vector has been tested, so that may screen the vibrations wrongly.", "In VASP's runs for the vibrations, the gap between the wave vectors of the ground state's edges is 0.21 eV before any shift.", "The remaining notes are on the crystal's structure and ground state.", "In r²SCAN, a gap as narrow as this crystal's is often half the real one, or less."]}, "run_times": {"this_property": ["Our DFT code, r²SCAN DFPT permittivity and Born charges with their ground state (12 atoms, 192 k-points, 800-point k-mesh for the density and further k-points of its own for the field's response): 3.2 min on 16 vCPUs (AMD EPYC).", "The learned potential PET-OMAD, relaxation, and quasi-harmonic phonons in supercells (12-atom unit cell): 2.4 min on 4 vCPUs (Intel Xeon).", "Our DFT code, r²SCAN single point, 7 runs (12 atoms, 192 k-points): 26 to 34 s each on 4 vCPUs (Intel Xeon), summing to 3.5 min.", "Our DFT code, r²SCAN single point with band energies, 7 runs (12 atoms, 120 k-points, bands at 213 k-points): 9 to 38 s each on 16 vCPUs, summing to 2.3 min.", "Our DFT code, r²SCAN single point with band energies, 6 runs (12 atoms, 120 k-points): from 14 s (bands at 5 k-points) to 23 s (bands at 42 k-points) on 4 vCPUs (Intel Xeon), summing to 2.0 min.", "The learned potential PET-MAD, relaxation, and quasi-harmonic phonons in supercells (12-atom unit cell): 2.5 min on 4 vCPUs (Intel Xeon)."]}}